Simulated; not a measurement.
{"formula": "SnNb2O6", "space_group": "C2/c", "property": "lattice thermal conductivity", "of": {"temperature_K": 600}, "method": {"name": "the phonons' Boltzmann equation with three-phonon, four-phonon and isotope scattering, and wave-like tunnelling between branches, on forces from r²SCAN", "program": "The DFT code, phono3py 4.13 and FourPhonon 1.3, with our own scripts for the force constants", "known_error": "In our tests near 300 K, some in PBEsol, crystals that were too anharmonic for this method or had imaginary modes came out at 0.3 to 4 times the measured value."}, "notes": ["Wavevectors q are in the reciprocal axes of the conventional cell.", "The values leave out spin–orbit coupling.", "The remaining notes are on the crystal's structure and ground state.", "The gap in r²SCAN is typically 20 to 30% too narrow, by our tests."], "caution": "Some of these results are doubtful; see the notes after them.", "structure": {"cell": {"a": 17.168, "b": 4.892, "c": 5.586, "beta": 91.4}, "sites": [["Sn", "4e", 0, 0.2273, 0.25], ["Nb", "8f", 0.1699, 0.2407, 0.6749], ["O", "8f", 0.0729, 0.0804, 0.5931], ["O", "8f", 0.1435, 0.4605, 0.9267], ["O", "8f", 0.2192, 0.0607, 0.3508]], "relaxed_in": "r²SCAN", "starting_structure": "a measured one from the Crystallography Open Database"}, "values": {"conductivity_W_per_m_K": null}, "ground_state": {"method": "r²SCAN", "program": "dft", "energy_above_hull_meV_per_atom": 0, "magnetic_order": "none"}, "notes_on_the_results": {"notes": ["The conductivity isn't settled, since at 600 K the calculated widths of its phonons are on average 9.4% of their frequencies, and we trust this perturbation theory only up to 8%. The fitted force constants give no imaginary phonon.", "The solution itself came to 1.59 W/(m K), as a mean over directions. That and the figures below may be far off, and count as no values. In our tests, crystals that were too anharmonic mostly came out at 0.4 to 0.9 times their measured conductivities, but CuI at 4 times. The force constants were fitted to the forces in 78 randomly displaced supercells, with Born charges found by perturbation theory with r²SCAN.", "By direction, the solution came to 1.45 W/(m K) along a, 1.41 along b and 1.91 along c, and its principal values are 1.31, 1.41 and 2.06. The lowest lies 25° from a.", "The heat capacity is 2.95 MJ/(m³ K). In displacements as large as classical thermal motion's, the cubic forces are 20% of the harmonic ones. The strongest bonds set that figure, which says little of a loosely held atom. Over all the modes, most of which carry little heat, the phonons' widths are on average 9.4% of their frequencies. Four-phonon collisions make 26% of the scattering of those that carry the heat.", "Half of the heat is carried by phonons below 101 cm⁻¹, and nine tenths below 619, in a spectrum that reaches 907. Half is carried by free paths of over 1.3 nm, in modes that hold 2.4% of the heat capacity. Half is carried by phonons that are faster than 2.6 km/s, and half by those that live longer than 0.75 ps. These medians follow whichever modes still carry the heat, so more scattering can raise them.", "By frequency, in steps of 100 cm⁻¹ from zero, the shares of the heat are 50, 18, 10, 6, 3, 2, 4 and 4%, with 3% above 800. By branch, counted from the lowest at each wavevector, the first 6 carry 14, 17, 12, 3, 4 and 3%, and the other 48 together 47%.", "These are the 8 modes with the largest shares of the heat on this mesh of 378 wavevectors, each with its number of equivalent wavevectors, its frequency, speed and lifetime, and their joint share: branch 3 at q = (1/3, 0, 0), ×2, 38 cm⁻¹, 5.8 km/s, 6.9 ps, 4.3%; branch 2 at q = (1/3, 0, 0), ×2, 20 cm⁻¹, 3.0 km/s, 20 ps, 3.3%; branch 3 at q = (0, 1/9, 0), ×2, 44 cm⁻¹, 5.5 km/s, 4.2 ps, 3.0%; branch 1 at q = (1/3, 0, 0), ×2, 18 cm⁻¹, 2.8 km/s, 17 ps, 2.5%; branch 2 at q = (0, 0, 1/7), ×2, 31 cm⁻¹, 3.5 km/s, 6.6 ps, 2.3%; branch 1 at q = (0, 0, 1/7), ×2, 26 cm⁻¹, 3.1 km/s, 7.7 ps, 2.0%; branch 1 at q = (1/3, 0, 1/7), ×2, 35 cm⁻¹, 3.0 km/s, 11 ps, 2.0%; branch 2 at q = (1/3, 0, 1/7), ×2, 40 cm⁻¹, 3.6 km/s, 5.5 ps, 1.5%. The modes nearest Γ also stand for the longer waves that the mesh misses, so their shares, and those of the lowest frequencies, depend on the mesh. The four-phonon rates are sampled at random, so the lifetime and share of a mode that is scattered mostly that way can be far off.", "It would be 28% higher without four-phonon scattering, the same with one isotope of each element, and the same by relaxation times, which treat every collision as resisting the flow. Tunnelling between modes gives 53% of it, or 0.84 W/(m K), which is left out of the shares of the heat above. Tunnelling isn't calculated again for any figure in grains, with one isotope or without four-phonon scattering. Our own correction for the longest sound waves, which phono3py's mesh samples poorly, gives 5% of the conductivity. In grains of 100 nm, whose walls scatter every phonon, it is 1.53 W/(m K), or 96% as much.", "At 600 K its phonons are strongly damped. Heat then also shifts their frequencies, which is left out, and can change the value by a third or more.", "A separate calculation of its harmonic spectrum, by frozen waves, found no imaginary mode at its own wavevectors."]}, "run_times": {"this_property": ["Drawing of randomly displaced supercells: 2 s on 4 vCPUs (AMD EPYC).", "r²SCAN single point, 82 runs: from 8 s (54 atoms, 12 k-points) to 46 s (90 atoms, 18 k-points) on 16 vCPUs (AMD EPYC), summing to 25 min.", "r²SCAN DFPT permittivity and Born charges with their ground state (18 atoms, 72 k-points, 72-point k-mesh for the density and further k-points of its own for the field's response): 16 s on 16 vCPUs (AMD EPYC).", "phono3py and FourPhonon, phonon Boltzmann transport with three-phonon scattering and randomly sampled four-phonon processes, after a fit of force constants to given forces (18 atoms, 378 three-phonon q-points): 5.5 min on 16 vCPUs (AMD EPYC).", "Together these used 8.2 vCPU-hours."]}}